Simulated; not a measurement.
{"formula": "Ba2NiF6", "space_group": "P-3m1", "property": "effective masses", "method": {"name": "r²SCAN+U without spin–orbit coupling or phonons, as the bare bands' conductivity masses, averaged over each edge's carriers at 300 K", "program": "The DFT code and BoltzTraP2 26.3.1"}, "notes": ["A carrier's mass is the harmonic mean over directions.", "The distance to the next band is the least at one k-point, among the states within 0.1 eV of the edge.", "The masses are averaged over magnetic domains.", "The moments are held in their order, which a real crystal may have lost at 300 K. Another order, even of nearly the same energy, can halve or double a heavy mass.", "Values are capped at 50 mₑ. A heavier mass is only rough, and the interpolation's noise can make it far too light.", "These masses can depend strongly on the U, and with the same U two codes differed by a quarter in one of our tests. Real carriers in such a crystal may hop as small polarons, which are left out.", "The remaining notes are on the crystal's structure and ground state.", "In our tests on five chlorides and bromides, the gap in r²SCAN with a U was up to 1.5 eV too narrow. We have tested no fluoride, whose gap may be several eV too narrow.", "r²SCAN+U can choose the wrong magnetic order, or give one to a crystal that really has none."], "caution": "Some of these results are doubtful; see the notes after them.", "structure": {"cell": {"a": 5.745, "c": 4.515}, "sites": [["Ba", "2d", "1/3", "2/3", 0.2678], ["Ni", "1a", 0, 0, 0], ["F", "6i", 0.1715, 0.8285, 0.7665]], "relaxed_in": "r²SCAN+U (U = 2.4 eV on Ni)", "starting_structure": "a calculated one from the Alexandria database"}, "values": {"electron_mass_mₑ": 29, "electron_masses_by_direction_mₑ": {"in the ab plane": 21, "along c": "over 50"}, "electron_density_of_states_mass_mₑ": 25, "effective_density_of_conduction_states_at_300_K_per_cm3": 3.2e+21, "distance_to_the_next_conduction_band_of_its_spin_eV": 0.0, "hole_mass_mₑ": 21, "hole_masses_by_direction_mₑ": {"in the ab plane": 15, "along c": "over 50"}, "hole_density_of_states_mass_mₑ": 18, "effective_density_of_valence_states_at_300_K_per_cm3": 1.9e+21, "distance_to_the_next_valence_band_of_its_spin_eV": 0.01}, "ground_state": {"method": "r²SCAN+U", "program": "dft", "energy_above_hull_meV_per_atom": 0, "magnetic_order": "antiferromagnetic", "kind_of_order_is_decided_in_this_method": false}, "notes_on_the_results": {"notes": ["Electrons: 20.8 mₑ in the ab plane and 140 along c, with a harmonic mean of 29.0. Their density-of-states mass, with all bands and valleys, is 25.3 mₑ. At the edge's own wavevector, the next band of its spin lies 0.09 eV higher. Among the states within 0.1 eV of the edge, that vertical distance falls to zero.", "Holes: 14.8 mₑ in the ab plane and 110 along c, with a harmonic mean of 20.9. Their density-of-states mass, with all bands and valleys, is 18.2 mₑ. At the edge's own wavevector, the next band of its spin lies 0.11 eV lower. Among the states within 0.1 eV of the edge, that vertical distance falls to about 0.01 eV.", "The magnetic cell is twice as large as the crystal's primitive cell. That folds the bands, so the next band can be the same one, brought from another wavevector.", "The remaining notes are on the crystal's structure and ground state.", "The magnetic order is undecided, since the lowest states are too close to rank with confidence.", "The gap depends on the order: in r²SCAN+U and on the same k-points, another state, with a net moment of 2.0 μB per formula unit, has a gap that is 0.09 eV narrower."], "on_the_method": {"known_error": "We have no test on magnets or on bands as narrow as its electrons' and holes', whose masses depend strongly on the functional and the U, and whose real carriers often hop as small polarons."}}, "run_times": {"this_property": ["r²SCAN+U single point with band energies, 5 runs (18 atoms, 192 k-points, spin-polarised): from 18 s (bands at 69 k-points) to 80 s (bands at 320 k-points) on 16 vCPUs (AMD EPYC), summing to 4.3 min.", "BoltzTraP2, band interpolation and Boltzmann transport (18 atoms, 14 bands, 328 irreducible k-points): 8 s on 4 vCPUs (AMD EPYC).", "Together these used 69 vCPU-minutes."]}}